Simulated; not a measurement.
{"formula": "Bi6ZnP2O14F2", "space_group": "C2/c", "property": "relaxed structure and formation energy", "method": {"name": "r²SCAN", "program": "dft", "known_error": "On oxides and halides in our tests, it missed measured formation enthalpies by 0.07 eV per atom and volumes by 1% on average. Its competing phases and elements may have used any of our builds. Put on one zero, their energies agreed within 0.13 meV per atom in nine of ten, but about one magnetic run in fifty ended in another state."}, "notes": ["A learned potential took the relaxation's first steps, and DFT finished it. No distortion of lower symmetry was looked for, except any that an order of spins or orbitals brings, so the crystal may be unstable against one.", "The values with spin–orbit coupling rest on a further run, with no atom moved. All the others leave it out. In our tests on four compounds of Pb, formation energies lay 0.12 eV per atom below measured enthalpies on average without the coupling, and 0.03 below with it.", "The hull is built from a list of measured and predicted phases of these elements, in the same method. Most of those were relaxed by a learned potential and then loosely by DFT, which in a few left the potential's cell as it was.", "Without spin–orbit coupling, which lowers free atoms of Tl, Pb, Bi and Po, the cohesive energy is too high.", "A label such as Bi1 counts that element's sites, in the structure's order.", "The relaxed crystal is itself among the listed phases, one from the Materials Project.", "With spin–orbit coupling a gap in r²SCAN is usually too narrow, so it needn't be nearer the real one than the gap without."], "caution": "Some of these results are doubtful; see the notes after them.", "structure": {"cell": {"a": 16.751, "b": 5.598, "c": 16.753, "beta": 109.24}, "sites": [["Bi", "8f", 0.0626, 0.3944, 0.1686], ["Bi", "8f", 0.104, 0.0738, 0.825], ["Bi", "8f", 0.2029, 0.0607, 0.6695], ["Zn", "4a", 0, 0, 0], ["P", "8f", 0.1299, 0.483, 0.4964], ["O", "4e", 0, 0.1875, 0.25], ["O", "4e", 0, 0.706, 0.25], ["O", "8f", 0.0666, 0.033, 0.1137], ["O", "8f", 0.0736, 0.3064, 0.9595], ["O", "8f", 0.0922, 0.2463, 0.4588], ["O", "8f", 0.1678, 0.4833, 0.5927], ["O", "8f", 0.1673, 0.1956, 0.2584], ["O", "8f", 0.1698, 0.2951, 0.7552], ["F", "8f", 0.2101, 0.4829, 0.9659]], "relaxed_in": "r²SCAN", "before_relaxation": {"source": "a calculated one from the Materials Project", "space_group": "C2/c", "cell": {"a": 17.005, "b": 5.702, "c": 16.905, "beta": 108.93}, "sites": [["Bi", "8f", 0.0637, 0.3915, 0.1697], ["Bi", "8f", 0.1026, 0.076, 0.825], ["Bi", "8f", 0.2046, 0.0651, 0.6715], ["Zn", "4a", 0, 0, 0], ["P", "8f", 0.1273, 0.4839, 0.4907], ["O", "4e", 0, 0.1842, 0.25], ["O", "4e", 0, 0.7012, 0.25], ["O", "8f", 0.0693, 0.0372, 0.1119], ["O", "8f", 0.0739, 0.3019, 0.9546], ["O", "8f", 0.0882, 0.2552, 0.4488], ["O", "8f", 0.1619, 0.4737, 0.5866], ["O", "8f", 0.1683, 0.1901, 0.2594], ["O", "8f", 0.1709, 0.3019, 0.7573], ["F", "8f", 0.2092, 0.482, 0.9626]]}}, "values": {"formation_energy_eV_per_atom": -1.794, "energy_above_hull_meV_per_atom": 77, "cohesive_energy_eV_per_atom": 4.33, "band_gap_eV": 3.1, "gap_is_direct": false, "least_direct_gap_eV": 3.13, "density_g_per_cm3": 7.36, "volume_Å3_per_atom": 14.83, "magnetic_order": "none", "formation_energy_with_spin_orbit_eV_per_atom": -1.684, "band_gap_with_spin_orbit_eV": 2.71, "least_direct_gap_with_spin_orbit_eV": 2.73, "dimensions_of_bonding": 3, "is_polar": false, "nearest_neighbours_Å": {"P–O": 1.51, "P–F": 1.6, "Zn–O": 1.87, "Bi–O": 2.15}, "neighbours": {"Bi1": "7 O (3 at 2.20 to 2.29 and 4 at 2.58 to 2.88 Å) [1 more O at 3.06 Å]", "Bi2": "6 O (4 at 2.17 to 2.33 and 2 at 2.79 to 2.93 Å) [2 more O at 3.39 to 3.44 Å]", "Bi3": "6 O at 2.15 to 2.66 Å", "Zn": "6 O (2 at 1.87 and 4 at 2.34 Å, the nearest two 180° apart) [ZnO₆ octahedron, uneven bonds, angles 83 to 97°]", "P": "3 O (2 at 1.51 and 1 at 1.53 Å) and 1 F at 1.60 Å", "O1": "4 Bi (2 at 2.29 and 2 at 2.31 Å)", "O2 and O8": "4 Bi (2 at 2.15 to 2.23 and 2 at 2.56 to 2.64 Å, the nearest two 107 to 111° apart)", "O3": "1 Zn at 1.87 Å and 2 Bi at 2.23 Å", "O4": "1 P at 1.51 Å, 1 Zn at 2.34 Å (P–O–Zn 141°) and 1 Bi at 2.79 Å", "O5": "1 P at 1.51 Å, 1 Zn at 2.34 Å (P–O–Zn 128°) and 2 Bi at 2.88 and 2.93 Å", "O6": "1 P at 1.53 Å and 2 Bi at 2.58 and 2.66 Å", "O7": "4 Bi at 2.20 to 2.51 Å", "F": "1 P at 1.60 Å"}, "shortest_distances_of_other_pairs_Å": {"Bi–Bi": 3.46, "Bi–Zn": 3.46}, "lowest_mixture_of_other_formulas": [{"formula": "Bi6ZnO7(PO4)2", "space_group": "C2", "share_of_atoms": 0.48, "formation_energy_eV_per_atom": -1.744, "structure_is_from": "the Materials Project"}, {"formula": "BiOF", "space_group": "P4/nmm", "share_of_atoms": 0.24, "formation_energy_eV_per_atom": -1.944, "structure_is_from": "the Materials Project"}, {"formula": "BiPO4", "space_group": "P2_1/c", "share_of_atoms": 0.24, "formation_energy_eV_per_atom": -2.089, "structure_is_from": "the Materials Project"}, {"formula": "ZnO", "space_group": "P6_3mc", "share_of_atoms": 0.04, "formation_energy_eV_per_atom": -1.636, "structure_is_from": "the Materials Project"}], "energy_above_that_mixture_meV_per_atom": 77}, "notes_on_the_results": {"notes": ["Through its 7 O, Bi1 shares edges with 7 Bi and 1 Zn, and corners with 1 Bi and 2 P. Through its 6 O, Bi2 shares edges with 5 Bi and 1 Zn, and corners with 3 Bi (Bi–O–Bi 117 to 125°) and 2 P. Through its 6 O, Bi3 shares edges with 6 Bi, and corners with 2 Bi (Bi–O–Bi 123 to 125°), 1 Zn and 1 P. Through its 6 O, Zn shares edges with 4 Bi, and corners with 2 Bi and 4 P. Through its 3 O and 1 F, P shares corners with 5 Bi and 2 Zn.", "The formation energy is relative to rhombohedral Bi, hcp Zn, black P (measured enthalpies usually start from red P or else from white P, which lies higher), O₂ molecules and F₂ molecules.", "Another structure of this formula, one from the Materials Project in space group C2/c too but with its atoms arranged differently, lies 9 meV per atom above the crystal.", "No moments survive from a start with parallel spins.", "The band gap is indirect, from the zone-boundary point k = (0.5, 0.5, 0) to Γ. The least direct gap lies at Γ. Here k is in the reciprocal axes of the conventional cell.", "Its band edges weren't searched for again with spin–orbit coupling, so its gap with that may be too wide.", "Without spin–orbit coupling, a wide gap in r²SCAN of an oxide of Bi is typically within about 10% of the measured edge of absorption."]}, "run_times": {"relaxation_and_ground_state": ["The learned potential PET-MAD, first guess at the structure, which DFT may not use (50 atoms): 23 s on 4 vCPUs (AMD EPYC).", "r²SCAN single point, 2 runs (50 atoms): 16 s (16 k-points, spin-polarised) and 37 s (80 k-points) on 16 vCPUs.", "r²SCAN single point (50 atoms, 12 k-points): 11 s on 4 vCPUs (AMD EPYC).", "r²SCAN relaxation (50 atoms, 16 k-points, 8 steps): 39 s on 16 vCPUs (Intel Xeon).", "r²SCAN single point with band energies, 2 runs (50 atoms, 16 k-points): 41 s (bands at 27 k-points) and 75 s (bands at 53 k-points) on 16 vCPUs (Intel Xeon).", "r²SCAN+SOC single point with band energies (50 atoms, 12 k-points, bands at 11 k-points): 47 s on 16 vCPUs (AMD EPYC).", "Together these used 70 vCPU-minutes."]}}